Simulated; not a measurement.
{"formula": "CePuO4", "space_group": "R-3m", "property": "band gap", "method": {"name": "HSE06, without phonons or spin–orbit coupling", "program": "dft", "known_error": "We have no test on such magnets, and in our tests on four magnetic dioxides of actinides HSE06 missed the measured gap by 0.3 eV on average."}, "notes": ["The least direct gap is taken within one spin.", "HSE06's band edges were sought on its k-mesh, at points where the ground state's bands lie at or near their edges, and where its own levels pointed to a narrower gap. So a place that symmetry doesn't fix is usually taken from those bands, and is only rough.", "HSE06 with spin–orbit coupling isn't set up here for magnets.", "Spin–orbit coupling, which is left out, splits a partly filled f shell, and may change this gap markedly.", "Coordinates of k are in the reciprocal axes of the conventional cell.", "The remaining notes are on the crystal's structure and ground state.", "A partly filled 5f shell has several states in r²SCAN, and a calculation can end in one that is up to 0.1 eV per atom above the lowest, with another gap and another ranking of the magnetic orders.", "r²SCAN puts the filled 5f levels of plutonium too high and the empty ones too low, so the real gap may be much wider than r²SCAN's, as it was by 1.5 to 2 eV in our tests of three dioxides.", "r²SCAN can choose the wrong magnetic order, or give one to a crystal that really has none."], "caution": "The crystal's structure or ground state is in some doubt; see the notes after the results.", "values": {"band_gap_eV": 2.52, "gap_type": "indirect", "valence_top_at": "near k = (0.05, 0.07, 1.45)", "conduction_bottom_at": "zone-boundary point k = (0, 0.5, 1)", "least_direct_gap_eV": 2.88, "least_direct_gap_at": "zone-boundary point k = (0, 0.5, 1)", "band_gap_with_spin_orbit_eV": null}, "structure": {"cell": {"a": 3.823, "c": 18.845}, "sites": [["Ce", "3a", 0, 0, 0], ["Pu", "3b", 0, 0, 0.5], ["O", "6c", 0, 0, 0.1268], ["O", "6c", 0, 0, 0.3755]], "relaxed_in": "r²SCAN", "starting_structure": "a calculated one from the Alexandria database"}, "ground_state": {"method": "r²SCAN", "program": "dft", "energy_above_hull_meV_per_atom": 0, "band_gap_eV": 0.83, "band_gap_with_spin_orbit_eV": 0.0, "magnetic_order": "ferromagnetic", "kind_of_order_is_decided_in_this_method": false}, "notes_on_the_results": {"notes": ["Both edges belong to the majority spin.", "The remaining notes are on the crystal's structure and ground state.", "The ground state's moments on plutonium are the spins alone, without the orbital moments that spin–orbit coupling brings. The real moments on plutonium, and their order, may be quite different, or they may vanish.", "The magnetic order is undecided, since the states that were compared may fill their orbitals differently."]}, "run_times": {"this_property": ["HSE06 single point with band energies, 2 runs (6 atoms, 108 k-points, bands at 4 k-points, spin-polarised): 63 to 92 s each on 16 vCPUs (Intel Xeon).", "PBEsol+U single point, 4 runs (6 atoms, 32 k-points, spin-polarised): 3 to 20 s each on 4 vCPUs (AMD EPYC), summing to 32 s.", "PBEsol+U search for the lowest filling of the orbitals (6 atoms, 32 k-points, spin-polarised, light settings): 16 s on 4 vCPUs (Intel Xeon).", "Together these used 45 vCPU-minutes."]}}